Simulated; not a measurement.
{"formula": "Pd5Zn3", "space_group": "Pbam", "property": "orbital make-up of the electronic states", "method": {"name": "r²SCAN, with Löwdin's projections of the states", "program": "our DFT code", "known_error": "In our tests on 61 crystals, our DFT code and VASP agreed within 0.05 eV on a centre and 1 point on a share nine times in ten, but another choice of orbitals often changes a share by 10 to 60% of itself, and typically moves a centre by 0.1 eV, or by 0.3 for an early metal's d and 0.7 for a metal's p."}, "notes": ["Our DFT code projects the states on free atoms' orbitals, made orthogonal by Löwdin's method, and our own script averages over energy, so counts and shares are approximate.", "A shell's centre is the mean energy of the middle 80% of its filled states, over all its element's atoms, and its marks are the means around their 10% and 90% points. Its count includes its share of the bonds, so a formally empty shell has one too.", "In our tests against measurement (in arXiv:1505.05245 and arXiv:2007.11150), r²SCAN put the d states of Zn and Cd 1.6 to 3.2 eV too high.", "Energies are from the Fermi level, and states are counted down to −12 eV, or −17 for Zn 3d. A shell may have gaps between its marks, so its centre is a mean and needn't be a level. Weight in a distant band can pull a mark far out, and the centre too.", "Densities of states are of both spins, and are converged to about 5%, except beside narrow peaks and in dips. Those at the Fermi level are averaged over about 0.1 eV, so beside a steep edge they take in its tail."], "caution": "Some of these results are doubtful; see the notes after them.", "structure": {"cell": {"a": 5.323, "b": 10.275, "c": 4.166}, "sites": [["Pd", "2a", 0, 0, 0], ["Pd", "4g", 0.1278, 0.2649, 0], ["Pd", "4h", 0.1705, 0.6123, 0.5], ["Zn", "2c", 0, 0.5, 0], ["Zn", "4h", 0.1571, 0.8666, 0.5]], "relaxed_in": "r²SCAN", "starting_structure": "a guess, made by putting other elements into another crystal's structure, and relaxing or resizing it with learned potentials"}, "values": {"filled_shells": {"Pd 4d": {"electrons_per_atom": 9.5, "centre_eV": -2.72, "lower_mark_eV": -4.8, "upper_mark_eV": -1.1}, "Zn 3d": {"electrons_per_atom": 10.0, "centre_eV": -7.08, "lower_mark_eV": -7.3, "upper_mark_eV": -6.2}}, "states_at_the_fermi_level_per_eV_per_atom": 0.26, "mean_states_per_eV_per_atom_in_ranges_from_the_fermi_level": {"−1.5 to 0 eV": 0.83, "−0.3 to 0 eV": 0.28, "0 to 0.3 eV": 0.24, "0 to 1.5 eV": 0.26}, "shares_at_the_fermi_level_percent": {"Pd 4d": 47, "Zn 3d": 1, "the rest": 52}, "states_at_the_fermi_level_per_eV_per_atom_of_its_element": {"Pd 4d": 0.2, "Zn 3d": 0.008}}, "ground_state": {"method": "r²SCAN", "program": "our DFT code", "energy_above_hull_meV_per_atom": 0, "magnetic_order": "none"}, "notes_on_the_results": {"notes": ["Within 1.5 eV of the Fermi level the density of states, per eV and atom and averaged over about 0.1 eV, is highest (1.65) at the lower end of that range. Within 1.5 eV of the Fermi level it is lowest (0.23) at +0.15 eV.", "The rest of the states lies in shells that aren't named, such as most elements' outer s, or in no orbital, as between the atoms. At the Fermi level it is so large that the named shells are a poor description. Most metals' empty p shells aren't projected on, so their neighbours' counts and shares take in part of that weight."]}, "run_times": {"this_property": ["Our DFT code, r²SCAN single point with density of states (16 atoms, 252 k-points, 1,456-point k-mesh for the density of states): 45 s on 16 vCPUs (AMD EPYC)."]}}